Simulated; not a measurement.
{"formula": "ThHf2N4", "space_group": "Cmcm", "property": "plasma frequency and Fermi velocity", "method": {"name": "r²SCAN", "program": "The DFT code and BoltzTraP2 26.3.1", "known_error": "In our tests on 28 metals, its plasma frequencies missed the measured ones by 13% in the median and were mostly too high, most of all in the magnets Fe and FeSn, at 1.7 and 2.6 times the measured."}, "caution": "Some of these results are doubtful; see the notes after them.", "values": {"plasma_frequency_eV": null, "rms_fermi_velocity_1e5_m_per_s": null, "resistivity_times_mean_free_path_1e-16_ohm_m2": null}, "structure": {"cell": {"a": 3.259, "b": 10.634, "c": 10.735}, "sites": [["Th", "4c", 0, 0.1096, 0.25], ["Hf", "8f", 0, 0.3661, 0.067], ["N", "4a", 0, 0, 0], ["N", "4c", 0, 0.4514, 0.25], ["N", "8f", 0, 0.2666, 0.6119]], "relaxed_in": "r²SCAN", "starting_structure": "a calculated one from the Open Quantum Materials Database"}, "ground_state": {"method": "r²SCAN", "program": "dft", "energy_above_hull_meV_per_atom": 0, "magnetic_order": "none"}, "notes_on_the_results": {"notes": ["BoltzTraP2 interpolated the bands from 574 irreducible k-points. The sums over the Fermi surface are at 300 K, without spin–orbit coupling. The plasma frequency is Drude's, unscreened. All electrons are taken to have one mean free path λ, which isn't calculated. Correlations that make electrons heavier are left out. The figures below failed a check, so they are only a guide, and aren't given as values.", "The plasma frequency is 0.33 eV along a, 0.33 along c and 0.20 along b, with a root mean square of 0.29. The root-mean-square velocity is 1.78 × 10⁵ m/s. On their own k-mesh, these sums have 0.014 states per eV and atom at the Fermi level.", "The resistivity times λ is 846 × 10⁻¹⁶ Ω m² along c, 966 along a and 2100 along b, with a harmonic mean of 1100. A product of over 999 isn't given as a value, since it is only rough, and the k-mesh's noise can make it far too low.", "With under 0.02 states per eV and atom at the Fermi level the sums are unsure, since the k-meshes may miss or misjudge such small pockets of carriers. The valence and conduction bands overlap by next to nothing, if at all, so the number of carriers depends strongly on the temperature.", "The remaining notes are on the crystal's structure and ground state.", "The ground state's bands, in r²SCAN, touch or overlap only slightly, and that functional can close a real gap."]}, "run_times": {"this_property": ["r²SCAN single point with band energies, 5 runs (14 atoms, 240 k-points): from 8 s (bands at 96 k-points) to 43 s (bands at 574 k-points) on 16 vCPUs, summing to 1.8 min.", "BoltzTraP2, band interpolation and Boltzmann transport, 3 runs (14 atoms, 5 bands): from 3 s (96 irreducible k-points) to 3 s (574 irreducible k-points) on 4 vCPUs (AMD EPYC), summing to 9 s.", "Together these used 30 vCPU-minutes."]}}